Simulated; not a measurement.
{"formula": "AgIn4SbSe8", "space_group": "R3m", "property": "orbital make-up of the electronic states", "method": {"name": "r²SCAN+rVV10, with Löwdin's projections of the states", "program": "our DFT code", "known_error": "In our tests on 61 crystals, our DFT code and VASP agreed within 0.05 eV on a centre and 1 point on a share nine times in ten, but another choice of orbitals often changes a share by 10 to 60% of itself, and typically moves a centre by 0.1 eV, or by 0.3 for an early metal's d and 0.7 for a metal's p."}, "notes": ["Our DFT code projects the states on free atoms' orbitals, made orthogonal by Löwdin's method, and our own script averages over energy, so counts and shares are approximate.", "A shell's centre is the mean energy of the middle 80% of its filled states, over all its element's atoms, and its marks are the means around their 10% and 90% points. Its count includes its share of the bonds, so a formally empty shell has one too.", "Energies are from the Fermi level, and states are counted down to −12 eV, or −17 for In 5s, In 5p, Sb 5s, Sb 5p and Se 4p. A shell may have gaps between its marks, so its centre is a mean and needn't be a level. Weight in a distant band can pull a mark far out, and the centre too.", "Densities of states are of both spins, and are converged to about 5%, except beside narrow peaks and in dips. Those at the Fermi level are averaged over about 0.1 eV, so beside a steep edge they take in its tail.", "The rest of the states lies in shells that aren't named, such as most elements' outer s, or in no orbital, as between the atoms. Most metals' empty p shells aren't projected on, so their neighbours' counts and shares take in part of that weight.", "These states are calculated without spin–orbit coupling, which would split In 5p, Sb 5p and Se 4p.", "The remaining notes are on the crystal's structure and ground state.", "r²SCAN+rVV10 puts Cu's and Ag's filled d levels too high, so such a compound's gap is typically 0.6 to 1.1 eV too narrow, and can close."], "structure": {"cell": {"a": 8.111, "c": 19.74}, "sites": [["Ag", "3a", 0, 0, 0], ["In", "3a", 0, 0, 0.2484], ["In", "9b", 0.1738, 0.8262, 0.4584], ["Sb", "3a", 0, 0, 0.6333], ["Se", "3a", 0, 0, 0.3844], ["Se", "3a", 0, 0, 0.8687], ["Se", "9b", 0.1594, 0.8406, 0.7139], ["Se", "9b", 0.1739, 0.8261, 0.2025]], "relaxed_in": "r²SCAN+rVV10", "starting_structure": "a calculated one from the Alexandria database"}, "values": {"filled_shells": {"Ag 4d": {"electrons_per_atom": 9.8, "centre_eV": -3.6, "lower_mark_eV": -4.6, "upper_mark_eV": -1.7}, "In 5s": {"electrons_per_atom": 1.0, "centre_eV": -6.38, "lower_mark_eV": -12.3, "upper_mark_eV": -3.9}, "In 5p": {"electrons_per_atom": 1.6, "centre_eV": null, "lower_mark_eV": null, "upper_mark_eV": -2.0}, "Sb 5s": {"electrons_per_atom": 1.9, "centre_eV": -7.98, "lower_mark_eV": -12.3, "upper_mark_eV": -0.4}, "Sb 5p": {"electrons_per_atom": 2.4, "centre_eV": null, "lower_mark_eV": null, "upper_mark_eV": -2.1}, "Se 4p": {"electrons_per_atom": 4.6, "centre_eV": -2.84, "lower_mark_eV": -5.7, "upper_mark_eV": -1.0}}, "states_at_the_fermi_level_per_eV_per_atom": null, "mean_states_per_eV_per_atom_in_ranges_from_the_fermi_level": {"−1.5 to 0 eV": 0.5, "−0.3 to 0 eV": 0.26, "0 to 0.3 eV": 0.019, "0 to 1.5 eV": 0.099}, "shares_at_the_fermi_level_percent": {"Se 4p": 71, "Sb 5s": 17, "In 5s": 2, "Sb 5p": 2, "In 5p": 2, "Ag 4d": 2, "the rest": 3}, "states_at_the_fermi_level_per_eV_per_atom_of_its_element": null}, "ground_state": {"method": "r²SCAN+rVV10", "program": "our DFT code", "energy_above_hull_meV_per_atom": 25, "magnetic_order": "none"}, "notes_on_the_results": {"notes": ["Part of In 5p lies far down, among the s bands, which pull its lower mark down to −13.5 eV, and can pull its centre too, which comes out at −6.00 eV, so neither is given as a value.", "Part of Sb 5p lies far down, among the s bands, which pull its lower mark down to −10.9 eV, and can pull its centre too, which comes out at −4.32 eV, so neither is given as a value.", "No value is given for the states at the Fermi level, since the states vary too steeply with energy there for an average to describe them.", "Within 1.5 eV of the Fermi level the density of states, per eV and atom and averaged over about 0.1 eV, is highest (1.00) at −1.25 eV. Within 1.5 eV of the Fermi level it is lowest (0.017) at +0.20 eV."]}, "run_times": {"this_property": ["Our DFT code, r²SCAN+rVV10 single point with density of states (14 atoms, 6×6×6 k-mesh, 10×10×10 k-mesh for the density of states): 73 s on 16 vCPUs (Intel Xeon)."]}}